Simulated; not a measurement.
{"formula": "SrSi0.375Ge0.625O3", "space_group": "C2/c", "property": "random alloy", "of": {"alloy": "SrSi1-xGexO3", "x": 0.625}, "method": {"name": "r²SCAN on a special quasirandom cell of 120 atoms, at 0 K and without the entropy of mixing; the gap is HSE06's without spin–orbit coupling, self-consistent on one k-point, plus what a dense mesh adds in the end members, and with degenerate band edges averaged", "program": "The DFT code, and icet 4.0 for the arrangement", "known_error": "In our tests on crystals other than halides to which it gave 4 to 6 eV, HSE06 missed 14 measured band gaps by 0.4 eV on average, nearly always too narrow, and 28 edges of absorption by as much, either way; in 15 alloys, mostly of tetrahedral semiconductors, its bowing was 0.2 eV off on average."}, "notes": ["The distances are means over each shared site's 4 nearest atoms.", "Si is spread evenly over 2 kinds of site, though real atoms may prefer one.", "Coordinates of k are in the reciprocal axes of the conventional cell."], "values": {"band_gap_eV": 5.51, "band_gap_with_spin_orbit_eV": 5.51, "gap_type": "indirect", "valence_top_at": "near k = (0.09, 0, 0.31)", "conduction_bottom_at": "Γ", "least_direct_gap_eV": 5.64, "bowing_at_this_x_eV": 0.88, "end_members_gaps_in_this_structure_eV": {"SrSiO3": 6.42, "SrGeO3": 5.29}, "mixing_energy_meV_per_atom": 3.2, "interaction_parameter_eV_per_shared_site": 0.068, "formation_energy_eV_per_atom": -2.796, "density_g_per_cm3": 4.08, "volume_Å3_per_atom": 15.58, "volume_above_vegards_law_percent": 0.1, "mean_nearest_neighbour_distances_Å": {"Si–O": 1.64, "Ge–O": 1.75}}, "structure": {"cell": {"a": 12.487, "b": 7.232, "c": 11.121, "beta": 111.45}, "sites": [["Sr", "4c", 0.25, 0.25, 0], ["Sr", "8f", 0.0862, 0.2424, 0.4993], [{"Si": 0.375, "Ge": 0.625}, "4e", 0, 0.8388, 0.25], [{"Si": 0.375, "Ge": 0.625}, "8f", 0.1274, 0.4545, 0.2463], ["O", "4e", 0, 0.3578, 0.25], ["O", "8f", 0.0493, 0.0626, 0.8953], ["O", "8f", 0.1123, 0.3049, 0.7484], ["O", "8f", 0.126, 0.407, 0.0987], ["O", "8f", 0.2257, 0.4044, 0.3907]], "relaxed_in": "r²SCAN", "starting_structure": "one between the relaxed SrSiO3 and SrGeO3, both begun in the structure of SrSiO3, which is a measured one from the Crystallography Open Database"}, "ground_state": {"method": "r²SCAN", "program": "dft", "energy_above_hull_meV_per_atom": 6}, "notes_on_the_results": {"notes": ["The structure is the supercell's average, in SrSiO3's symmetry, and the atoms lie up to 0.14 Å from its sites. A learned potential took the relaxation's first steps, and DFT finished it.", "The formation energy is relative to fcc Sr (ferromagnetic in r²SCAN, unlike the real metal; the moments lower that metal by about 8 meV per Sr atom), diamond Si, diamond Ge and O₂ molecules."]}, "run_times": {"this_property": ["r²SCAN single point, 2 runs (30 atoms): 17 s (24 k-points, spin-polarised) and 32 s (96 k-points) on 4 vCPUs (Intel Xeon).", "r²SCAN relaxation (30 atoms, 24 k-points, 5 steps): 20 s on 4 vCPUs (Intel Xeon 6975P-C).", "r²SCAN single point with band energies, 3 runs (30 atoms, 24 k-points): from 9 s (bands at 11 k-points) to 36 s (bands at 52 k-points) on 4 vCPUs, summing to 58 s.", "The learned potential PET-MAD, first guess at the structure, which DFT may not use (30 atoms): 10 s on 4 vCPUs (Intel Xeon).", "r²SCAN single point, 2 runs (30 atoms): 6 s (24 k-points, spin-polarised) and 13 s (75 k-points) on 16 vCPUs.", "r²SCAN single point, 2 runs (30 atoms, 32 k-points): 23 to 29 s each on 4 vCPUs (Intel Xeon).", "r²SCAN relaxation, 2 runs (4 steps): 12 s (30 atoms, 24 k-points) and 2.3 min (120 atoms, 2×2×2 k-mesh) on 16 vCPUs (Intel Xeon).", "r²SCAN single point with band energies, 4 runs: from 5 s (30 atoms, 24 k-points, bands at 11 k-points) to 37 s (30 atoms, 24 k-points, bands at 55 k-points) on 16 vCPUs, summing to 73 s.", "r²SCAN single point with band energies, 2 runs (30 atoms, 4 k-points, bands at 2 k-points): 10 to 13 s each on 4 vCPUs (Intel Xeon).", "The learned potential PET-MAD, relaxations of the shaken end members, with the choice of their supercell (120 atoms): 78 s on 4 vCPUs (Intel Xeon).", "HSE06 single point with band energies, 4 runs (30 atoms, bands at 2 k-points): from 22 s to 48 s (both of those: 4 k-points) on 16 vCPUs, summing to 2.1 min.", "icet and the learned potential PET-MAD, search for a special quasirandom structure, and its relaxation to start DFT from (120 atoms): 75 s on 4 vCPUs (Intel Xeon).", "r²SCAN+SOC single point with band energies, 2 runs (30 atoms, 4 k-points, bands at 2 k-points): 7 to 12 s each on 16 vCPUs.", "HSE06 single point with unfolded bands (120 atoms, 1 k-point, bands at 2 k-points): 36 min on 16 vCPUs (Intel Xeon).", "Together these used 12 vCPU-hours.", "Its runs, timed or not, include those on its pure end members."]}}